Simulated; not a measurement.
{"series": "Loss of Et from BEtₙ as a radical, in the gas", "what_changes": "the number of ligands, n", "about": "These values are gathered from the members' own records, and the series may have further members that aren't given here. A pair of members is compared in the methods that have both. The methods disagree on it if two put it in opposite orders, each by more than any stated margin, and it's otherwise too close to tell if one is within that margin. Signs are counted likewise. A percentage is null where the mean size is within the margin. Agreement between methods doesn't show that they're right.", "quantities": [{"quantity": "the reaction's enthalpy at 298 K, in kJ/mol", "methods_and_checks": ["Single points, in Gaussian bases, on PBE0-D3(BJ) structures, with shared vibrational and spin–orbit terms. CCSD(T) is in a triple-zeta basis, with MP2's correction to quadruple zeta. A member may never have been made. The check that follows covers only the members that are marked as within it. On 36 measured main-group bond enthalpies (nearly all to H, halogens or alkyls, and none of them to Ga or In), ωB97M-V is off by a mean of 10 kJ/mol (3.1%), and passes the marks that were set beforehand."], "members": [{"member": "BEt3", "ωB97M-V": 423.4, "PBE0-D3(BJ)": 401.4, "r²SCAN-D4": 381.8, "ωB97M(2)": 422.0, "CCSD(T)": 415.5}, {"member": "BEt2", "ωB97M-V": 296.4, "PBE0-D3(BJ)": 325.8, "r²SCAN-D4": 321.5, "ωB97M(2)": 307.4, "CCSD(T)": 290.6}, {"member": "BEt", "ωB97M-V": 376.2, "PBE0-D3(BJ)": 362.1, "r²SCAN-D4": 344.6, "ωB97M(2)": 372.0, "CCSD(T)": 357.8}], "agreement": {"margin": 4.0, "all methods": {"on_each_member's_sign": {"agree": 3, "disagree": 0}, "on_each_pair's_order": {"agree": 3, "disagree": 0}}, "PBE0-D3(BJ) against ωB97M-V": {"on_each_member's_sign": {"agree": 3, "disagree": 0}, "on_each_pair's_order": {"agree": 3, "disagree": 0}, "mean_difference": -2.23, "mean_absolute_difference_as_percent_of_the_mean_size": 6.0, "mean_absolute_difference_in_changes_between_members_as_percent_of_their_mean_size": 40.5}, "r²SCAN-D4 against ωB97M-V": {"on_each_member's_sign": {"agree": 3, "disagree": 0}, "on_each_pair's_order": {"agree": 3, "disagree": 0}, "mean_difference": -16.0, "mean_absolute_difference_as_percent_of_the_mean_size": 9.0, "mean_absolute_difference_in_changes_between_members_as_percent_of_their_mean_size": 52.5}, "ωB97M(2) against ωB97M-V": {"on_each_member's_sign": {"agree": 3, "disagree": 0}, "on_each_pair's_order": {"agree": 3, "disagree": 0}, "mean_difference": 1.8, "mean_absolute_difference_as_percent_of_the_mean_size": 1.5, "mean_absolute_difference_in_changes_between_members_as_percent_of_their_mean_size": 12.0}, "CCSD(T) against ωB97M-V": {"on_each_member's_sign": {"agree": 3, "disagree": 0}, "on_each_pair's_order": {"agree": 3, "disagree": 0}, "mean_difference": -10.7, "mean_absolute_difference_as_percent_of_the_mean_size": 2.9, "mean_absolute_difference_in_changes_between_members_as_percent_of_their_mean_size": 9.9}}}, {"quantity": "the length of the bond that breaks, in Å", "methods_and_checks": ["Relaxed in PBE0-D3(BJ), in the DFT code. On 33 measured gas-phase bond lengths, PBE0-D3(BJ) is off by a mean of 0.009 Å (0.5%), and passes the marks that were set beforehand."], "members": [{"member": "BEt3", "PBE0-D3(BJ)": 1.572}, {"member": "BEt2", "PBE0-D3(BJ)": 1.545}, {"member": "BEt", "PBE0-D3(BJ)": 1.533}]}]}